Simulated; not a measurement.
{"formula": "Mn3Al", "space_group": "Pmmm", "property": "magnetic ordering temperature, exchange couplings and magnons", "method": {"name": "r²SCAN linear response, with a classical Monte Carlo", "program": "The DFT code and UppASD 6.0.2"}, "notes": ["The spins are turned slightly, with all the electrons free to relax, and the energy is mapped on E = −Σ J e·e over pairs of unit vectors, so a positive J favours parallel spins.", "The model leaves out anisotropy, which can hold a collinear order against a small gain.", "The Curie–Weiss temperature is much rougher than an ordering temperature, and can have the wrong sign where couplings compete.", "A coupling's neighbours are the number of such pairs that an atom of its first site has, on average.", "An element's sites are numbered as they come in the structure.", "The remaining notes are on the crystal's structure and ground state.", "r²SCAN can give a metal moments that are too large, or that the real one lacks, and can choose the wrong order.", "r²SCAN's large moments on Mn made several metals' volumes over 5% too large in our tests."], "caution": "Some of these results are doubtful; see the notes after them.", "values": {"neel_temperature_K": null, "mean_field_temperature_K": null, "curie_weiss_temperature_K": -524, "model_keeps_the_order": false, "magnon_bandwidth_meV": null, "mean_spins_with_what_they_induce_μB": {"Mn1": 3.41, "Mn2": 3.31}, "chief_couplings": [{"pair": "Mn1–Mn2", "distance_Å": 2.61, "neighbours": 4, "spins": "opposed", "J_meV": -74.0}, {"pair": "Mn1–Mn2", "distance_Å": 2.61, "neighbours": 4, "spins": "parallel", "J_meV": -16.1}, {"pair": "Mn1–Mn2", "distance_Å": 4.87, "neighbours": 8, "spins": "half opposed", "J_meV": -21.6}, {"pair": "Mn1–Mn2", "distance_Å": 4.98, "neighbours": 4, "spins": "parallel", "J_meV": -13.9}, {"pair": "Mn1–Mn2", "distance_Å": 4.98, "neighbours": 4, "spins": "opposed", "J_meV": -9.3}, {"pair": "Mn2–Mn2", "distance_Å": 2.78, "neighbours": 1, "spins": "parallel", "J_meV": 28.8}, {"pair": "Mn2–Mn2", "distance_Å": 2.95, "neighbours": 1, "spins": "opposed", "J_meV": 16.1}, {"pair": "Mn2–Mn2", "distance_Å": 3.0, "neighbours": 2, "spins": "opposed", "J_meV": 20.3}, {"pair": "Mn2–Mn2", "distance_Å": 3.23, "neighbours": 2, "spins": "parallel", "J_meV": 42.7}, {"pair": "Mn2–Mn2", "distance_Å": 4.09, "neighbours": 2, "spins": "opposed", "J_meV": 18.4}, {"pair": "Mn2–Mn2", "distance_Å": 4.21, "neighbours": 2, "spins": "parallel", "J_meV": 25.7}, {"pair": "Mn1–Mn1", "distance_Å": 3.0, "neighbours": 2, "spins": "opposed", "J_meV": 3.5}, {"pair": "Mn1–Mn1", "distance_Å": 3.23, "neighbours": 2, "spins": "parallel", "J_meV": 15.0}]}, "structure": {"cell": {"a": 3.004, "b": 3.228, "c": 5.736}, "sites": [["Mn", "1a", 0, 0, 0], ["Mn", "2t", 0.5, 0.5, 0.2425], ["Al", "1c", 0, 0, 0.5]], "relaxed_in": "r²SCAN", "starting_structure": "a calculated one from the Alexandria database"}, "ground_state": {"method": "r²SCAN", "program": "dft", "energy_above_hull_meV_per_atom": 43, "magnetic_order": "antiferromagnetic"}, "notes_on_the_results": {"notes": ["In this calculation it is a metal.", "All of one atom's couplings add up to: Mn1 +245, Mn2 +149 meV. In such a sum each counts as positive where it favours this order. The model fades them out between 12 and 24 Å, and each sum is of the faded ones, though the chief couplings are given whole. Couplings that aren't listed change these sums markedly. Pairs that the crystal's symmetry relates have different couplings in this order, which no Heisenberg model on a rigid lattice would give. One cause may be that the order strains the cell, so that the pairs' lengths differ from those listed by up to 0.10 Å. The couplings are therefore averaged, and then add up to: Mn1 +18.0, Mn2 +35.8 meV. In the model, parallel spins lie 78 meV per spin above this order, with the structure held.", "Cooled in UppASD, the model ends in another collinear order, 320 meV per spin below this order. That gain is 95.5% of the cooled state's energy. In that state the Mn1–Mn2 pairs at 2.61 Å that are parallel in this order have a mean cosine of −1.00, and the Mn1–Mn2 pairs at 4.87 Å that are parallel in this order have a mean cosine of −1.00. That is for the averaged couplings. With those that were calculated, a small turn lowers this order's energy markedly, so a canted state or another order may lie lower.", "In a classical Monte Carlo (UppASD) the cooled state orders at 2240 K, against 2590 K in mean field. Since that state isn't the collinear order that was calculated, neither of its temperatures is given as a value. Couplings from small turns may not hold so far from the calculated order, so they suggest only that turning some spins would lower it.", "The response is on a k-mesh of 864 points, with a smearing of 0.1 eV.", "A metal's distant couplings converge slowly. In our test on 142 metals of up to 16 atoms, by the force theorem, a k-mesh 1.5 times as fine, with the couplings faded out by 36 Å, changed the mean-field temperature by a median 1%. It changed those stiffnesses and magnon speeds that we would give as values by a median 3%, and one in ten by over 14%, and it reversed the order's stability against small turns in 9 of the metals.", "The remaining notes are on the crystal's structure and ground state.", "The crystal lies 43 meV per atom above another structure of this formula, one from our own calculations in space group I4/mmm.", "In its magnetic order, a distortion shifts atoms by up to 0.09 Å, which is averaged out in the structure that is given."]}, "run_times": {"this_property": ["r²SCAN single point (8 atoms, 144 k-points, spin-polarised, light settings): 7 s on 4 vCPUs (AMD EPYC).", "r²SCAN single point with exchange couplings (8 atoms, 864 k-points, spin-polarised): 37 min on 16 vCPUs (Intel Xeon).", "UppASD, classical Heisenberg Monte Carlo temperature scan with the model's ground state (6 spins and 9,344 couplings per cell, supercells of some thousands of spins): 17 min on 4 vCPUs (AMD EPYC).", "Together these used 11 vCPU-hours."]}}